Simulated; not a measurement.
{"formula": "La3Rh2Ge4", "space_group": "C2/m", "property": "optical response and colour of a metal", "method": {"name": "r²SCAN", "program": "dft", "known_error": "In our tests on 21 metals, its reflectance near 633 nm missed the measured one by 4 percentage points in the median, but by 19 to 28 in copper, TiN and AuAl₂, and in an earlier test by 38 in VN."}, "notes": ["The spectrum is that of independent particles, without local fields or spin–orbit coupling. The free electrons' damping isn't calculated, but taken as 0.1 eV. The transitions between bands are smeared by 0.1 eV, and their lifetimes, which would smooth peaks and dips, are left out.", "A reflectance is a flat surface's at normal incidence, and the colour is that of its mirror reflection in daylight. They and ε are means over polarisations. The film is free-standing and has that mean ε, and the sunlight is AM1.5G. The sphere is far smaller than the wavelength, and a value for a range is a mean over photon energy.", "r²SCAN misplaces the f levels of La, so the transitions from or to them are unreliable.", "The lowest plasmon is taken as the first energy at which ε₁ rises through zero with an ε₂ under 2, or under 5 if that zero is sharp. The strongest peak of energy loss can lie far higher. Over 8 eV ε₁ often grazes zero, so the plasmon can be many eV wide, and another zero could have counted. Its energy hasn't been tested against measurement."], "structure": {"cell": {"a": 11.615, "b": 4.217, "c": 8.578, "beta": 101.24}, "sites": [["La", "2a", 0, 0, 0], ["La", "4i", 0.3328, 0, 0.3424], ["Rh", "4i", 0.3981, 0, 0.7292], ["Ge", "4i", 0.0513, 0, 0.382], ["Ge", "4i", 0.2681, 0, 0.9217]], "relaxed_in": "r²SCAN", "starting_structure": "a calculated one from the Alexandria database"}, "values": {"unscreened_plasma_energy_of_free_electrons_eV": 2.92, "least_unscreened_plasma_energy_over_polarisations_eV": 2.05, "polarisation_of_plasmon_and_onset": "in the direction in which the crystal conducts best", "lowest_plasmon_eV": 13.57, "interband_onset_eV": null, "reflectance_percent": {"450 nm": 46, "550 nm": 45, "633 nm": 44, "650 nm": 45}, "permittivity_at_633_nm": {"ε1": 3.0, "ε2": 13}, "interband_ε2": {"0.5 eV": 50, "0.75 eV": 33, "1 eV": 26, "1.25 eV": 25, "1.5 eV": 19, "2 eV": 13, "3 eV": 12, "5 eV": 9.3}, "colour_CIELAB": {"L*": 73, "a*": -1, "b*": -1, "C*": 2}, "sunlight_absorbed_by_an_opaque_piece_percent": 48, "daylight_through_a_10_nm_film_percent": 30, "width_of_hyperbolic_range_eV": 0.0, "absorption_of_a_small_sphere_in_water_um2_per_um3": {"400 to 700 nm": 16, "700 to 1350 nm": 6.3}, "mean_interband_ε2_from_800_to_2500_nm": 29}, "ground_state": {"method": "r²SCAN", "program": "dft", "energy_above_hull_meV_per_atom": 32, "magnetic_order": "none"}, "notes_on_the_results": {"notes": ["The free electrons' plasma energy is 2.92 eV (3.6 along b, 2.9 at 24° from c and 2.1 at 35° from a). The plasmon is given for light polarised in the direction in which the crystal conducts best. That polarisation's ε₁ first rises through zero at 1.92 eV, but with an ε₂ of 11 that is too damped to count as a plasmon. The lowest zero that is sharp, or has little loss, is the plasmon at 13.57 eV.", "For light polarised in the direction in which the crystal conducts best, the ε₂ of the transitions between bands is already over 1 at 0.3 eV, the lowest energy that is looked at, so no onset is given. A clear window, in which it stays under 1 just above the plasmon, is looked for only where the plasmon lies under 5 eV.", "At 633 nm, depending on the polarisation, the reflectance runs from 41 to 46%, a contrast of 5 points.", "The absorption of a small sphere of it in water has no strong, clear peak between 0.5 and 5 eV, but rises to 53 μm² per μm³ by 5 eV. The sphere's plasmon needs ε₁ near −3.5 and a small ε₂.", "From 0.39 eV to 1.91 eV, ε₁ is negative for one polarisation and positive for another, and that is the widest of several such stretches. But to count as hyperbolic it has to be larger in size than ε₂ in both, and no such range is 0.05 eV wide. Within that stretch it comes nearest at 0.56 eV, where ε is −36 + 63i along b and 12 + 28i at 41° from a."]}, "run_times": {"this_property": ["r²SCAN single point with independent-particle optics (9 atoms, 300 k-points, 168 bands, k·p interpolation between the k-points): 2.6 min on 4 vCPUs (AMD EPYC)."]}}